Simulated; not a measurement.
{"formula": "Zr2CoIrBi2", "space_group": "Pm", "property": "relaxed structure and formation energy", "method": {"name": "r²SCAN", "program": "dft", "known_error": "On compounds other than oxides and halides in our tests, it missed measured formation enthalpies by 0.06 eV per atom and volumes by 1.6% on average. Its competing phases and elements may have used any of our builds. Put on one zero, their energies agreed within 0.13 meV per atom in nine of ten, but about one magnetic run in fifty ended in another state."}, "notes": ["A learned potential took the relaxation's first steps, and DFT finished it. No distortion of lower symmetry was looked for, except any that an order of spins or orbitals brings, so the crystal may be unstable against one.", "The values with spin–orbit coupling rest on a further run, with no atom moved. All the others leave it out. In our tests on four compounds of Pb, formation energies lay 0.12 eV per atom below measured enthalpies on average without the coupling, and 0.03 below with it.", "The hull is built from a list of measured and predicted phases of these elements, in the same method. Most of those were relaxed by a learned potential and then loosely by DFT, which in a few left the potential's cell as it was.", "In our tests the cohesive energies of 22 transition metals missed by 0.4 eV per atom on average, and a compound carries its elements' errors in proportion.", "Without spin–orbit coupling, which lowers free atoms of Tl, Pb, Bi and Po, the cohesive energy is too high.", "A label such as Zr1 counts that element's sites, in the structure's order.", "Our list of phases has no other structure of this formula, so none was compared.", "r²SCAN puts the magnetic metals Cr, Fe and Co too low in energy beside many of their compounds, so one that has been made can seem unstable, most of all where that element is among its competing phases. In our tests, the formation energies of CoSb, Co₂P, Zr₂Co, HfCo₂, FeGe, FeSi and Cr₃Si lay about 0.1 to 0.2 eV per atom above measured ones, but those of Pt's alloys with Cr or Fe (CrPt₃, FePt, FePt₃ and Fe₃Pt) lay about as far below.", "Without spin–orbit coupling, the gap in r²SCAN of a compound of Pb, Bi or Po can be far wider than the real one, as it is in PbTe and Bi₂Te₃.", "With spin–orbit coupling a gap in r²SCAN is usually too narrow, so it needn't be nearer the real one than the gap without."], "caution": "Some of these results are doubtful; see the notes after them.", "structure": {"cell": {"a": 7.75, "b": 4.468, "c": 14.82, "beta": 99.89}, "sites": [["Zr", "1a", 0, 0, 0], ["Zr", "1a", 0.2449, 0, 0.7489], ["Zr", "1a", 0.4934, 0, 0.4922], ["Zr", "1a", 0.7517, 0, 0.2504], ["Zr", "1b", 0.2468, 0.5, 0.2509], ["Zr", "1b", 0.4946, 0.5, 0.9998], ["Zr", "1b", 0.7474, 0.5, 0.7481], ["Zr", "1b", 0.9971, 0.5, 0.492], ["Co", "1a", 0.0617, 0, 0.188], ["Co", "1a", 0.308, 0, 0.9374], ["Co", "1a", 0.8102, 0, 0.4324], ["Co", "1b", 0.3079, 0.5, 0.432], ["Ir", "1a", 0.5576, 0, 0.6834], ["Ir", "1b", 0.0587, 0.5, 0.6838], ["Ir", "1b", 0.5606, 0.5, 0.1872], ["Ir", "1b", 0.8104, 0.5, 0.9373], ["Bi", "1a", 0.1224, 0, 0.3718], ["Bi", "1a", 0.3618, 0, 0.1217], ["Bi", "1a", 0.6111, 0, 0.8751], ["Bi", "1a", 0.8684, 0, 0.614], ["Bi", "1b", 0.1324, 0.5, 0.8766], ["Bi", "1b", 0.3688, 0.5, 0.6146], ["Bi", "1b", 0.6246, 0.5, 0.3776], ["Bi", "1b", 0.8848, 0.5, 0.1286]], "relaxed_in": "r²SCAN", "before_relaxation": {"source": "a calculated one from the Open Quantum Materials Database", "space_group": "Pm", "cell": {"a": 7.805, "b": 4.498, "c": 14.926, "beta": 99.89}, "sites": [["Zr", "1a", 0, 0, 0], ["Zr", "1a", 0.2454, 0, 0.749], ["Zr", "1a", 0.4934, 0, 0.4923], ["Zr", "1a", 0.7513, 0, 0.2504], ["Zr", "1b", 0.2463, 0.5, 0.2508], ["Zr", "1b", 0.4948, 0.5, 0.9998], ["Zr", "1b", 0.7477, 0.5, 0.7481], ["Zr", "1b", 0.9968, 0.5, 0.492], ["Co", "1a", 0.0613, 0, 0.188], ["Co", "1a", 0.3083, 0, 0.9373], ["Co", "1a", 0.8099, 0, 0.4324], ["Co", "1b", 0.3076, 0.5, 0.432], ["Ir", "1a", 0.5579, 0, 0.6834], ["Ir", "1b", 0.059, 0.5, 0.6839], ["Ir", "1b", 0.5603, 0.5, 0.1871], ["Ir", "1b", 0.8106, 0.5, 0.9373], ["Bi", "1a", 0.1221, 0, 0.3718], ["Bi", "1a", 0.3616, 0, 0.1216], ["Bi", "1a", 0.6115, 0, 0.875], ["Bi", "1a", 0.8687, 0, 0.6141], ["Bi", "1b", 0.1326, 0.5, 0.8766], ["Bi", "1b", 0.3689, 0.5, 0.6146], ["Bi", "1b", 0.6241, 0.5, 0.3776], ["Bi", "1b", 0.8844, 0.5, 0.1285]]}}, "values": {"formation_energy_eV_per_atom": -0.589, "energy_above_hull_meV_per_atom": 15, "cohesive_energy_eV_per_atom": 5.22, "band_gap_eV": 1.01, "gap_is_direct": false, "least_direct_gap_eV": 1.13, "density_g_per_cm3": 11.19, "volume_Å3_per_atom": 21.06, "magnetic_order": "none", "formation_energy_with_spin_orbit_eV_per_atom": -0.534, "band_gap_with_spin_orbit_eV": 0.86, "least_direct_gap_with_spin_orbit_eV": 0.99, "dimensions_of_bonding": 3, "is_polar": true, "nearest_neighbours_Å": {"Zr–Co": 2.64, "Co–Bi": 2.65, "Zr–Ir": 2.74}, "neighbours": {"Zr1, Zr4 and Zr6": "2 Co at 2.66 to 2.75 Å, 2 Ir at 2.74 to 2.76 Å and 6 Bi at 3.06 to 3.29 Å", "Zr2": "3 Ir (2 at 2.74 and 1 at 2.76 Å), 1 Co at 2.75 Å and 6 Bi at 3.12 to 3.25 Å", "Zr3 and Zr8": "3 Co at 2.71 to 2.75 Å, 1 Ir at 2.79 to 2.80 Å and 6 Bi at 3.08 to 3.15 Å", "Zr5": "3 Co (1 at 2.64 and 2 at 2.73 Å), 1 Ir at 2.76 Å and 6 Bi at 3.07 to 3.20 Å", "Zr7": "4 Ir (1 at 2.74 and 3 at 2.76 Å) and 6 Bi at 3.21 to 3.25 Å", "Co1, Co2 and Co3": "4 Bi at 2.65 to 2.72 Å and 4 Zr at 2.66 to 2.75 Å", "Co4": "4 Zr (1 at 2.64, 1 at 2.71 and 2 at 2.72 Å) and 4 Bi (1 at 2.67, 1 at 2.71 and 2 at 2.72 Å)", "Ir1, Ir2, Ir3 and Ir4": "4 Zr at 2.74 to 2.80 Å and 4 Bi at 2.77 to 2.82 Å", "Bi1": "4 Co (1 at 2.68 and 3 at 2.72 Å) and 6 Zr (3 at 3.11 and 3 at 3.12 Å)", "Bi2, Bi5 and Bi8": "2 Co at 2.68 to 2.69 Å, 2 Ir at 2.79 to 2.82 Å and 6 Zr at 3.06 to 3.29 Å", "Bi3, Bi4 and Bi6": "1 Co at 2.65 to 2.67 Å, 3 Ir at 2.77 to 2.80 Å and 6 Zr at 3.12 to 3.25 Å", "Bi7": "3 Co at 2.71 Å, 1 Ir at 2.78 Å and 6 Zr at 3.08 to 3.20 Å"}, "lowest_mixture_of_other_formulas": [{"formula": "ZrCoBi", "space_group": "F-43m", "share_of_atoms": 0.5, "formation_energy_eV_per_atom": -0.42, "structure_is_from": "the Materials Project"}, {"formula": "ZrIrBi", "space_group": "F-43m", "share_of_atoms": 0.5, "formation_energy_eV_per_atom": -0.788, "structure_is_by_analogy": true}], "energy_above_that_mixture_meV_per_atom": 15}, "notes_on_the_results": {"notes": ["The formation energy is relative to ω-Zr (lower in r²SCAN than its usual form), ferromagnetic fcc Co (lower in r²SCAN than its usual form), fcc Ir and rhombohedral Bi.", "No moments survive from a start with parallel spins.", "The band gap is indirect, from Γ to the zone-boundary point k = (0.5, 0.5, −0.5). The least direct gap lies at Γ. Here k is in the reciprocal axes of the conventional cell.", "Its band edges weren't searched for again with spin–orbit coupling, so its gap with that may be too wide."]}, "run_times": {"relaxation_and_ground_state": ["The learned potential PET-OMat, first guess at the structure, which DFT may not use (24 atoms): 9 s on 4 vCPUs (Intel Xeon).", "r²SCAN single point, 2 runs (24 atoms): 22 s (12 k-points) and 1.7 min (18 k-points, spin-polarised) on 4 vCPUs (AMD EPYC).", "r²SCAN single point (24 atoms, 84 k-points): 29 s on 16 vCPUs (AMD EPYC).", "r²SCAN relaxation (24 atoms, 18 k-points, 4 steps): 17 s on 16 vCPUs (AMD EPYC).", "r²SCAN single point with band energies, 2 runs (24 atoms, 18 k-points): 21 s (bands at 22 k-points) and 28 s (bands at 52 k-points) on 16 vCPUs (AMD EPYC).", "r²SCAN+SOC single point with band energies (24 atoms, 12 k-points, bands at 11 k-points): 48 s on 16 vCPUs (AMD EPYC).", "Together these used 47 vCPU-minutes."]}}